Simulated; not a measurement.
{"material": "amorphous Hf₆₀Si₄₀ oxynitride with 50% N", "nominal_atomic_percent": {"Hf": 23.08, "N": 30.77, "O": 30.77, "Si": 15.38}, "how_its_cells_were_made": "The learned potential PET-MAD-S 1.6 cooled 6 melts of about 104 atoms (starting temperature 3900 to 4400 K) at 86 to 96 K/ps, with its pressure corrected to DFT's, to 45% of their starting temperature, and then to 300 K in a few ps. VASP, in r²SCAN+rVV10 without spin, then relaxed each glass's atoms and volume at 0 K. Springs kept the hot anions from pairing. So fast a quench leaves more disorder than a real glass has, and the composition may really crystallise or unmix.", "cells": 6, "density": {"method": "The volume that VASP's r²SCAN+rVV10 gave after the learned potential's quench.", "known_error": "It was 4% from the measured density (root mean square) in 45 oxide glasses and dense films.", "g_per_cm3": 7.28}, "thermal_conductivity": {"method": "Calculated by the harmonic theory of Allen and Feldman, in r²SCAN+rVV10 without spin, by our plane-wave PAW DFT code. That relaxed each cell's atoms again at its volume, to 0.003 eV/Å, and found its force constants by perturbation theory, at 500 eV and Γ. They were interpolated to 4×4×4 wavevectors, with the long-ranged forces of the Born charges. A mode's diffusivity sums its couplings to the others by the heat flux, and we gave that sum's delta function a Gaussian's standard deviation of 1.3 meV, which is four spacings of the lower half of the modes. The modes have Bose–Einstein statistics, and the structure is frozen at every temperature. Anharmonicity, the long free paths of sound waves, any electrons' heat and a film's interfaces are left out.", "known_error": "It usually reads low, and it failed its check on films. For about 55 bulk oxide glasses at room temperature, it gave a median 0.8 of the measured value, and 0.65 to 1.1 for eight in ten. About a quarter of those were measured as diffusivities, which we multiplied by our own heat capacities. For 19 oxide and nitride films the median was 0.8 too, but that range was 0.5 to 1.6, and it predicted the changes between one laboratory's films no better than assuming none. In–Zn and In–Ga–Zn oxides read 0.45 to 0.75, and no oxide of Hf or Zr could be checked. Other temperatures are nearly unchecked, and the cold values can be much lower still, as Si₃N₄'s was at 100 K.", "numerical_tests": "In tests on three to fourteen oxide cells each, other k-points, a higher cutoff or HSE06 moved the value at 300 K by under 2%. Twice the atoms moved Al₂O₃'s by 2%, and SiO₂'s by −1 ± 8%. VASP's force constants, with our own sum, agreed within 3% in two cells.", "cautions": ["Some of these results are doubtful; see the notes after them."], "at_300_k_w_per_m_k": 0.661, "its_standard_error_over_the_cells": 0.02, "by_cell_at_300_k_w_per_m_k": {"1": 0.691, "2": 0.594, "3": 0.737, "4": 0.601, "5": 0.668, "6": 0.677}, "thermal_diffusivity_at_300_k_mm2_per_s": 0.294, "by_temperature_w_per_m_k": {"100 K": 0.315, "150 K": 0.435, "200 K": 0.53, "250 K": 0.605, "300 K": 0.661, "400 K": 0.738, "500 K": 0.784, "600 K": 0.813}, "notes_on_the_results": {"cautions": ["In cell 5, some interpolated modes away from Γ are imaginary, and are left out.", "In cell 5, halving or doubling the Gaussian changes the value at 100 K by 11%."]}}, "minimum_thermal_conductivity": {"method": "Cahill and Pohl's formula, for comparison, with the speeds of sound from Voigt's averages of VASP's r²SCAN+rVV10 elastic constants. For those a learned potential proposed how the ions follow a strain.", "known_error": "For about 75 oxides and nitrides, the value at 300 K was a median 1.0 times the measured one, and 0.7 to 1.6 for eight in ten. Such cells' Young's moduli average about a fifth under the measured ones, so the speeds are probably a tenth low.", "longitudinal_and_transverse_speeds_km_per_s": [5.17, 2.84], "at_300_k_w_per_m_k": 0.99, "at_high_temperature_w_per_m_k": 1.1}, "thermodynamics": {"method": "Our harmonic sums over the same r²SCAN+rVV10 modes of our DFT code, at constant volume.", "known_error": "They weren't checked against measurements. They leave out anharmonicity, expansion, the glass transition and the configurational entropy.", "heat_capacity_j_per_g_k": {"100 K": 0.121, "150 K": 0.182, "200 K": 0.234, "250 K": 0.275, "300 K": 0.309, "400 K": 0.355, "500 K": 0.384, "600 K": 0.403}, "vibrational_entropy_at_300_k_j_per_k_and_mole_of_atoms": 17.2, "zero_point_energy_mev_per_atom": 84.0}, "vibrations": {"method": "Our sums over the same harmonic r²SCAN+rVV10 modes and Allen–Feldman diffusivities of our DFT code, with the cells pooled. A participation ratio is 1 where all atoms share a mode's energy equally.", "known_error": "They weren't checked against measurements. In four cells of various glasses, VASP's wavenumbers agreed within about 5 cm⁻¹ (root mean square). So small a cell describes the lowest band poorly, and overstates a localised mode's participation ratio.", "columns": ["per cent of the modes", "their mean diffusivity in mm²/s", "per cent of the conductivity at 300 K", "their mean participation ratio at Γ", "per cent of the infrared intensity at Γ, by the Born charges of every cell"], "by_wavenumber_per_cm": {"0 to 100": [8.2, 0.518, 21.2, 0.18, 0.7], "100 to 200": [16.3, 0.313, 24.5, 0.24, 3.3], "200 to 300": [12.0, 0.245, 13.1, 0.33, 7.9], "300 to 400": [12.0, 0.266, 12.7, 0.33, 10.5], "400 to 500": [11.7, 0.258, 10.5, 0.32, 13.3], "500 to 600": [10.9, 0.253, 8.0, 0.29, 16.5], "600 to 700": [7.4, 0.25, 4.4, 0.25, 9.1], "700 to 800": [6.3, 0.199, 2.4, 0.2, 9.8], "800 to 900": [5.7, 0.175, 1.5, 0.13, 11.1], "900 to 1000": [5.7, 0.183, 1.2, 0.13, 10.8], "1000 to 1100": [3.3, 0.14, 0.4, 0.07, 5.8], "1100 to 1200": [0.5, 0.05, 0.0, 0.02, 1.1], "1200 to 1300": [0.1, 0.013, 0.0, 0.01, 0.1], "1300 to 1400": [0.1, 0.007, 0.0, 0.01, 0.1]}}, "dielectric_response": {"method": "Perturbation theory in r²SCAN+rVV10 by our DFT code, on a shifted 2×2×2 mesh, with the ions' part from the harmonic modes at Γ. One soft mode can dominate that part in a cell, so these are medians over every cell.", "known_error": "These weren't themselves checked against measurements. In 356 oxide cells both constants were a median 2% above those of a method in VASP, whose static constant erred by about 25% against measured oxides. That one was 1.6 to 1.8 times too high for five of nine films with much La or Zr, and only 0.4 to 0.6 of the four highest measured constants, those of Nb₂O₅, SrTa₂O₆, LaLuO₃ and a bismuth borate.", "electronic_dielectric_constant": 4.77, "static_dielectric_constant": 16.2, "mean_born_charges_e": {"Hf": 4.68, "N": -2.82, "O": -2.37, "Si": 3.4}}, "run_times": ["r²SCAN+rVV10 relaxation, perturbation theory with a field and Allen–Feldman sums in our DFT code, 6 runs (104 atoms): 736 to 918 s each on 16 vCPUs (AMD EPYC)."]}